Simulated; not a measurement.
{"formula": "Y3MgZn2", "space_group": "P4/mmm", "property": "plasma frequency and Fermi velocity", "method": {"name": "r²SCAN", "program": "The DFT code and BoltzTraP2 26.3.1", "known_error": "In our tests on 28 metals, its plasma frequencies missed the measured ones by 13% in the median and were mostly too high, most of all in the magnets Fe and FeSn, at 1.7 and 2.6 times the measured."}, "notes": ["BoltzTraP2 interpolated the bands from 140 irreducible k-points. The sums over the Fermi surface are at 300 K, without spin–orbit coupling. The plasma frequency is Drude's, unscreened. All electrons are taken to have one mean free path λ, which isn't calculated. Correlations that make electrons heavier are left out.", "These are the figures of the magnetic order that is given, and can change much with that order."], "caution": "The crystal's structure or ground state is in some doubt; see the notes after the results.", "values": {"plasma_frequency_eV": 3.0, "rms_fermi_velocity_1e5_m_per_s": 3.28, "resistivity_times_mean_free_path_1e-16_ohm_m2": 20.3, "lowest_plasma_frequency_eV": 2.87, "highest_plasma_frequency_eV": 3.23, "resistivity_times_mean_free_path_along_best_axis_1e-16_ohm_m2": 18.7, "resistivity_times_mean_free_path_along_worst_axis_1e-16_ohm_m2": 21.2, "spin_polarisation_of_current_percent": 5}, "structure": {"cell": {"a": 3.597, "c": 11.271}, "sites": [["Y", "1a", 0, 0, 0], ["Y", "2g", 0, 0, 0.3093], ["Mg", "1d", 0.5, 0.5, 0.5], ["Zn", "2h", 0.5, 0.5, 0.1595]], "relaxed_in": "r²SCAN", "starting_structure": "a calculated one from the Alexandria database"}, "ground_state": {"method": "r²SCAN", "program": "dft", "energy_above_hull_meV_per_atom": 1, "magnetic_order": "ferromagnetic", "kind_of_order_is_decided_in_this_method": false}, "notes_on_the_results": {"notes": ["The plasma frequency is 2.87 eV in the ab plane and 3.23 along c, with a root mean square of 3.00.", "The resistivity times λ is 21.2 × 10⁻¹⁶ Ω m² in the ab plane and 18.7 along c, with a harmonic mean of 20.3.", "The mean plasma frequency is 2.17 eV for the majority spin and 2.06 eV for the minority spin, which add in squares. In these sums the two spins have 0.37 and 0.40 states per eV and atom, with root-mean-square velocities of 3.43 and 3.13 × 10⁵ m/s. With one relaxation time, the current's spin polarisation is 5%, in favour of the majority spin.", "The remaining notes are on the crystal's structure and ground state.", "The magnetic order is undecided, since the lowest states are too close to rank with confidence. DFT often gives a metal weak moments that the real one lacks, so this one's may not be real."]}, "run_times": {"this_property": ["r²SCAN single point with band energies (6 atoms, 588 k-points, bands at 60 k-points, spin-polarised): 54 s on 4 vCPUs (AMD EPYC).", "r²SCAN single point with band energies, 2 runs (6 atoms, 588 k-points, spin-polarised): 18 s (bands at 140 k-points) and 20 s (bands at 320 k-points) on 16 vCPUs (AMD EPYC).", "BoltzTraP2, band interpolation and Boltzmann transport, 2 runs (6 atoms, 12 bands): 5 s (60 irreducible k-points) and 5 s (140 irreducible k-points) on 4 vCPUs (AMD EPYC).", "Together these used 14 vCPU-minutes."]}}